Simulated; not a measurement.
{"formula": "C14H16N2", "space_group": "P2_1/c", "property": "band gap under pressure", "method": {"name": "r²SCAN+rVV10, from cells of slightly less and more volume with the shape and atoms relaxed, at 0 K", "program": "dft", "known_error": "In our tests of r²SCAN on nine mostly stiff crystals without moments, the gap's dE/d ln V was on average 1.0 eV from the measured one and its dE/dP 7 meV per GPa, though a soft crystal's error per GPa can be many times that."}, "notes": ["Its molecules, chains or layers are only weakly bound to one another, so the modulus, and any slope per GPa, is rough.", "The remaining notes are on the crystal's structure and ground state.", "In a crystal of molecules, the gap in r²SCAN+rVV10 was typically 35 to 45% narrower than by G₀W₀ in our tests."], "caution": "Some of these results are doubtful; see the notes after them.", "values": {"gap_slope_with_pressure_meV_per_GPa": -73.4, "gap_slope_with_log_volume_eV": 0.94, "least_direct_gap_slope_with_log_volume_eV": 0.99, "hydrostatic_bulk_modulus_GPa": 12.8}, "structure": {"cell": {"a": 5.795, "b": 7.575, "c": 12.275, "beta": 89.46}, "sites": [["C", "4e", 0.0243, 0.2117, 0.2457], ["C", "4e", 0.0407, 0.1697, 0.1354], ["C", "4e", 0.1945, 0.1612, 0.3184], ["C", "4e", 0.2336, 0.076, 0.0986], ["C", "4e", 0.3895, 0.0668, 0.2816], ["C", "4e", 0.4058, 0.0266, 0.1697], ["C", "4e", 0.4239, 0.5582, 0.037], ["H", "4e", 0.0947, 0.7084, 0.4199], ["H", "4e", 0.1237, 0.7155, 0.724], ["H", "4e", 0.1748, 0.1945, 0.4039], ["H", "4e", 0.249, 0.0401, 0.0133], ["H", "4e", 0.2436, 0.5439, 0.0133], ["H", "4e", 0.3082, 0.0569, 0.6838], ["H", "4e", 0.4704, 0.6969, 0.0238], ["H", "4e", 0.4445, 0.0463, 0.8589], ["N", "4e", 0.4395, 0.5128, 0.1505]], "relaxed_in": "r²SCAN+rVV10", "starting_structure": "a measured one from the Crystallography Open Database"}, "ground_state": {"method": "r²SCAN+rVV10", "program": "dft", "energy_above_hull_meV_per_atom": 140, "band_gap_eV": 3.24, "magnetic_order": "none"}, "notes_on_the_results": {"notes": ["With 2% less and more volume (steps of 0.02 in ln V), and the shape and atoms relaxed, the pressure changes by +0.28 and −0.23 GPa, which is a bulk modulus of 12.8 GPa. Each 1% of volume changes a by 0.38%, b by 0.50% and c by 0.12%, and the angles too.", "The r²SCAN+rVV10 gap changes by −19 meV when squeezed and by +19 meV when stretched, so dE/d ln V is 0.94 eV and dE/dP is −73.4 meV per GPa.", "The least direct gap changes by −20 meV when squeezed and by +19 meV when stretched, so its dE/d ln V is 0.99 eV and its dE/dP is −77.6 meV per GPa.", "A slope of under 1 eV in the volume is within the method's error, so even its sign is unsure.", "The remaining notes are on the crystal's structure and ground state.", "Its volume ends 8% smaller than in the measured structure from which it began. The calculation leaves out thermal and zero-point expansion."]}, "run_times": {"this_property": ["r²SCAN+rVV10 relaxation in a fixed cell, 9 runs (64 atoms, 80 k-points): from 23 s (1 step) to 2.6 min (8 steps) on 16 vCPUs (Intel Xeon), summing to 8.1 min.", "r²SCAN+rVV10 single point with band energies, 3 runs (64 atoms, 16 k-points, bands at 41 k-points): 18 to 29 s each on 16 vCPUs (Intel Xeon), summing to 66 s.", "Together these used 2.4 vCPU-hours."]}}